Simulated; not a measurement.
{"formula": "YFe3", "space_group": "R-3m", "property": "relaxed structure and ground state", "method": {"name": "optB86b-vdW", "program": "VASP 6.6.1", "in_general": "The crystal is relaxed with density functional theory in VASP, a plane-wave PAW code, using optB86b-vdW, a nonlocal van der Waals functional, with spin. DFT starts from a learned potential's guess (PET-MAD or PET-OMat) where that lies near the starting structure, and from the starting structure too where the guess goes far. A few collinear magnetic orders are tried wherever a moment survives, and the relaxation keeps the starting symmetry unless such an order lowers it. All this is at 0 K, for perfectly ordered crystals, without zero-point energy, spin–orbit coupling or a Hubbard U. VASP gives the energies, forces and stresses, and our own optimiser moves the atoms and the cell, with the stress corrected for the finite cutoff.", "caveats": ["This functional's exchange is a GGA's, which makes a magnetic insulator's gap far too narrow, or closes it. In our test rev-vdW-DF2 gave NiCl₂ 1.0 eV, where HSE06 gave 4.2."]}, "notes": ["This functional's exchange is a GGA's, which makes a magnetic insulator's gap far too narrow, or closes it. In our test rev-vdW-DF2 gave NiCl₂ 1.0 eV, where HSE06 gave 4.2."], "values": {"volume_Å3_per_atom": 14.6, "density_g_per_cm3": 7.29, "band_gap_eV": 0.0, "magnetic_order": "ferromagnetic", "net_spin_moment_μB_per_formula_unit": 5.17, "largest_atomic_spin_moment_μB": 2.12}, "structure": {"cell": {"a": 5.029, "c": 24.005}, "sites": [["Y", "3a", 0, 0, 0], ["Y", "6c", 0, 0, 0.1419], ["Fe", "3b", 0, 0, 0.5], ["Fe", "6c", 0, 0, 0.3327], ["Fe", "18h", 0.1665, 0.8335, 0.4145]], "relaxed_in": "optB86b-vdW", "starting_structure": "a calculated one from the Materials Project", "before_relaxation": {"space_group": "R-3m", "cell": {"a": 5.147, "c": 24.315}, "sites": [["Y", "3a", 0, 0, 0], ["Y", "6c", 0, 0, 0.142], ["Fe", "3b", 0, 0, 0.5], ["Fe", "6c", 0, 0, 0.3326], ["Fe", "18h", 0.166, 0.834, 0.4143]]}}, "notes_on_the_results": {"notes": ["Relaxed YFe₃: space group R-3m, 12 atoms in the primitive cell, 14.60 Å³ per atom, 7.29 g/cm³", "Neighbours: Y1 has 18 Fe (6 at 2.90 and 12 at 3.18 Å) and 2 Y at 3.41 Å. Y2 has 12 Fe (6 at 2.91, 3 at 2.96 and 3 at 3.02 Å) and 4 Y (3 at 3.14 and 1 at 3.41 Å). Fe1 has 6 Fe at 2.51 Å and 6 Y at 2.96 Å [icosahedron]. Fe2 has 9 Fe (3 at 2.42, 3 at 2.44 and 3 at 2.90 Å) and 3 Y at 2.90 Å. Fe3 has 7 Fe at 2.42 to 2.52 Å and 5 Y (2 at 2.91, 1 at 3.02 and 2 at 3.18 Å) [icosahedron].", "Elemental Fe couldn't be calculated in optB86b-vdW, so there is no formation energy.", "Magnetism: ferromagnetic, with a net moment of 5.17 μB per formula unit (μ₀M = 1.031 T). The moments within atomic spheres, whose radii are about 0.4 of each atom's shortest bond and so grow with it, are Y1 −0.19, Y2 −0.26, Fe1 1.77, Fe2 2.12, Fe3 1.87 μB. The opposed moments on Y are too small to count in the order's name, and over 0.5 μB they would make it ferrimagnetic.", "This is the lowest state found from 18 collinear starts. On the structure relaxed from parallel spins, rougher runs with fewer k-points give the states these energies in meV per Fe, by the share of pairs that are opposed: parallel, 0; none of Fe2–Fe3 at 2.42 Å, all at 2.44 Å and none of Fe1–Fe3 at 2.51 Å, +48; all of Fe2–Fe3 at 2.42 Å, none at 2.44 Å and none of Fe1–Fe3 at 2.51 Å, +60. With each relaxed and with the full k-points, the best other state lies 43 meV per Fe higher. The list leaves out further states, from +75 up.", "Band gap (optB86b-vdW): none, so it is a metal. The density of states at the Fermi level, averaged over about 0.1 eV, is 0.94 per eV per atom. Its spin polarisation is 11%, in favour of the majority spin."]}, "run_times": {"this_calculation": ["VASP, optB86b-vdW single point, 16 runs (12 atoms): from 2.4 min (196 k-points, light settings) to 11 min (256 k-points, spin-polarised) on 16 vCPUs, summing to 1.9 h.", "VASP, optB86b-vdW single point, 7 runs (24 atoms, spin-polarised): from 7.9 min to 2.6 h (both of those: 98 k-points, light settings) on 32 vCPUs, summing to 4.3 h.", "The learned potential PET-OMat, finite-difference Hessian to precondition DFT's relaxation, 5 runs: from 9 s to 14 s (both of those: 12 atoms) on 4 vCPUs, summing to 58 s.", "VASP, optB86b-vdW relaxation, 3 runs (12 atoms, spin-polarised): from 34 min (108 k-points, 5 steps) to 1.8 h (256 k-points, 8 steps) on 16 vCPUs, summing to 3.2 h.", "VASP, optB86b-vdW relaxation, 2 runs (24 atoms, 100 k-points, spin-polarised): 4.8 h (10 steps) and 5.2 h (11 steps) on 32 vCPUs (AMD EPYC).", "VASP, optB86b-vdW relaxation, with its SCF unconverged (24 atoms, 100 k-points, spin-polarised): 2.7 h on 32 vCPUs (AMD EPYC).", "VASP, check of an input that wasn't run, unfinished: 2 s on 32 vCPUs (AMD EPYC).", "VASP, optB86b-vdW single point with band energies (12 atoms, 256 k-points, bands at 88 k-points, spin-polarised): 19 min on 16 vCPUs (AMD EPYC).", "Together these used 631 vCPU-hours."]}}